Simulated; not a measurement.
{"formula": "CoFeS2", "space_group": "Aem2", "property": "relaxed structure and formation energy", "method": {"name": "r²SCAN+rVV10", "program": "dft", "known_error": "On layered crystals in our tests, it missed measured formation enthalpies by 0.08 eV per atom and volumes by 1.9% on average. Its competing phases and elements may have used any of our builds. Put on one zero, their energies agreed within 0.13 meV per atom in nine of ten, but about one magnetic run in fifty ended in another state."}, "notes": ["A learned potential took the relaxation's first steps, and DFT finished it. No distortion of lower symmetry was looked for, except any that an order of spins or orbitals brings, so the crystal may be unstable against one.", "The hull is built from a list of measured and predicted phases of these elements, in the same method. Most of those were relaxed by a learned potential and then loosely by DFT, which in a few left the potential's cell as it was.", "In our tests the cohesive energies of 22 transition metals missed by 0.4 eV per atom on average, and a compound carries its elements' errors in proportion.", "A label such as S1 counts that element's sites, in the structure's order.", "Its gap is called direct or indirect in the zone of the magnetic cell, which is twice as large as the crystal's primitive cell and folds its bands.", "r²SCAN's large moments can open a gap in a chalcogenide or pnictide of Fe, Co or Ni that is really a metal, as FeSe is, though a real gap may also be over twice as wide.", "r²SCAN+rVV10 can choose the wrong magnetic order, or give one to a crystal that really has none."], "values": {"formation_energy_eV_per_atom": -0.458, "energy_above_hull_meV_per_atom": 65, "cohesive_energy_eV_per_atom": 4.48, "band_gap_eV": 0.75, "gap_is_direct": false, "least_direct_gap_eV": 0.82, "density_g_per_cm3": 4.2, "volume_Å3_per_atom": 17.67, "magnetic_order": "antiferromagnetic", "kind_of_order_is_decided_in_this_method": true, "net_moment_μB_per_formula_unit": 0.0, "dimensions_of_bonding": 2, "is_polar": true, "nearest_neighbours_Å": {"Co–S": 2.25, "Fe–S": 2.27}, "neighbours": {"Co": "4 S (2 at 2.25 and 2 at 2.30 Å) and 4 Fe (2 at 2.63 and 2 at 2.68 Å) [CoS₄ tetrahedron, angles 105 to 117°]", "Fe": "4 S (3 at 2.27 and 1 at 2.30 Å) and 4 Co (2 at 2.63 and 2 at 2.68 Å) [FeS₄ tetrahedron, angles 106 to 116°]", "S1": "2 Fe at 2.27 Å and 2 Co at 2.30 Å", "S2": "2 Co at 2.25 Å and 2 Fe at 2.27 and 2.30 Å"}, "shortest_distances_of_other_pairs_Å": {"Co–Co": 3.65, "Fe–Fe": 3.65}, "lowest_mixture_of_other_formulas": [{"formula": "Co3S4", "space_group": "Fd-3m", "share_of_atoms": 0.5, "formation_energy_eV_per_atom": -0.559, "structure_is_from": "the Materials Project"}, {"formula": "FeS", "space_group": "P4/nmm", "share_of_atoms": 0.429, "formation_energy_eV_per_atom": -0.532, "structure_is_from": "the Materials Project"}, {"formula": "FeCo", "space_group": "Pm-3m", "share_of_atoms": 0.071, "formation_energy_eV_per_atom": -0.218, "structure_is_from": "the Materials Project"}], "energy_above_that_mixture_meV_per_atom": 65}, "structure": {"cell": {"a": 3.65, "b": 7.683, "c": 10.077}, "sites": [["Co", "4a", 0, 0, 0], ["Fe", "4c", 0.4898, 0.25, 0.0198], ["S", "4b", 0.5, 0, 0.1389], ["S", "4c", 0.017, 0.25, 0.3834]], "relaxed_in": "r²SCAN+rVV10", "before_relaxation": {"source": "a calculated one from the Alexandria database", "space_group": "P-4m2", "cell": {"a": 3.568, "c": 5.479}, "sites": [["Co", "1a", 0, 0, 0], ["Fe", "1b", 0.5, 0.5, 0], ["S", "2g", 0, 0.5, 0.2261]]}}, "notes_on_the_results": {"notes": ["The crystal's relaxation began in space group P-4m2 with 4 atoms in the primitive cell, and didn't keep that symmetry.", "Through its 4 S, Co shares edges with 4 Fe, and corners with 4 Co (Co–S–Co 105 to 117°). Through its 4 S, Fe shares edges with 4 Co, and corners with 4 Fe (Fe–S–Fe 106 to 116°).", "The strongest bonds, judged by their lengths, form layers, and the shortest contact between those is S–S at 3.59 Å.", "The formation energy is relative to ferromagnetic fcc Co (lower in r²SCAN+rVV10 than its usual form), ferromagnetic bcc Fe and orthorhombic S₈.", "Another structure of this formula, one from the Materials Project in space group P-3m1, lies 2 meV per atom below the crystal, which counts as a tie, and its volume is about 22% smaller."]}, "run_times": {"relaxation_and_ground_state": ["The learned potential PET-OMat, first guess at the structure, which DFT may not use (4 atoms): 8 s on 4 vCPUs (AMD EPYC).", "r²SCAN+rVV10 single point, 6 runs (spin-polarised): from 19 s to 1.9 min (both of those: 8 atoms, 324 k-points, light settings) on 4 vCPUs (AMD EPYC), summing to 7.4 min.", "r²SCAN+rVV10 single point (16 atoms, 180 k-points, spin-polarised, light settings): 53 s on 16 vCPUs (AMD EPYC).", "r²SCAN+rVV10 relaxation, 21 runs (spin-polarised): from 10 s (8 atoms, 245 k-points, 4 steps) to 83 s (16 atoms, 144 k-points, 14 steps) on 16 vCPUs (AMD EPYC), summing to 8.9 min.", "r²SCAN+rVV10 relaxation (4 atoms, 490 k-points, spin-polarised, 7 steps): 24 s on 4 vCPUs (AMD EPYC).", "r²SCAN+rVV10 single point, 19 runs (light settings): from 7 s (4 atoms, 720 k-points) to 17 s (8 atoms, 324 k-points, spin-polarised) on 4 vCPUs (AMD EPYC), summing to 3.9 min.", "r²SCAN+rVV10 single point, 16 runs (spin-polarised, light settings): from 8 s (8 atoms, 360 k-points) to 24 s (16 atoms, 192 k-points) on 16 vCPUs (AMD EPYC), summing to 3.1 min.", "r²SCAN+rVV10 single point with band energies, 3 runs (16 atoms, 144 k-points, spin-polarised): from 17 s (bands at 7 k-points) to 42 s (bands at 103 k-points) on 16 vCPUs (AMD EPYC), summing to 90 s.", "Together these used 4.6 vCPU-hours."]}}